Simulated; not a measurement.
{"formula": "La2RhGa12", "space_group": "P4/nbm", "property": "electric field gradients and quadrupole couplings", "method": {"name": "r²SCAN", "program": "dft", "known_error": "In our tests on 74 crystals, 83 quadrupole couplings of various elements lay typically 10% from the measured ones, and within 25% four times in five, though small ones can be far off."}, "notes": ["The gradients are for atoms at rest. Vzz is the tensor's principal value of largest size. A coupling is the size of eQVzz/h, for the isotope's tabulated quadrupole moment Q (Stone, IAEA, INDC(NDS)-0833, 2021). A site's number counts its element's sites in the structure's order."], "caution": "Some of these results are doubtful; see the notes after them.", "structure": {"origin_choice": 2, "cell": {"a": 6.096, "c": 15.699}, "sites": [["La", "4h", 0.75, 0.25, 0.2432], ["Rh", "2c", 0.75, 0.25, 0], ["Ga", "4g", 0.25, 0.25, 0.1829], ["Ga", "4g", 0.25, 0.25, 0.3399], ["Ga", "8m", -0.0002, 0.0002, 0.0851], ["Ga", "8m", 0.0502, 0.9498, 0.4263]], "relaxed_in": "r²SCAN", "starting_structure": "a calculated one from the Alexandria database"}, "values": {"sites": {"La": {"Vzz_1e21_V_per_m2": 1.96, "asymmetry": 0.76, "isotope": "139La", "quadrupole_coupling_size_MHz": 9.78, "highest_NQR_line_MHz": 1.97}, "Rh": {"Vzz_1e21_V_per_m2": -1.14, "asymmetry": 0.0}, "Ga1": {"Vzz_1e21_V_per_m2": -0.5, "asymmetry": 0.0, "Vzz_axis": "along c (towards a neighbouring Ga)", "isotope": "69Ga", "quadrupole_coupling_size_MHz": 2.08, "highest_NQR_line_MHz": 1.04}, "Ga2": {"Vzz_1e21_V_per_m2": -1.42, "asymmetry": 0.0, "Vzz_axis": "along c (towards a neighbouring Ga)", "isotope": "69Ga", "quadrupole_coupling_size_MHz": 5.88, "highest_NQR_line_MHz": 2.94}, "Ga3": {"Vzz_1e21_V_per_m2": 9.04, "asymmetry": 0.18, "Vzz_axis": "at right angles to c", "isotope": "69Ga", "quadrupole_coupling_size_MHz": 37.4, "highest_NQR_line_MHz": 18.8}, "Ga4": {"Vzz_1e21_V_per_m2": -10.0, "asymmetry": 0.82, "Vzz_axis": "towards a neighbouring Ga", "isotope": "69Ga", "quadrupole_coupling_size_MHz": 41.4, "highest_NQR_line_MHz": 22.9}}}, "ground_state": {"method": "r²SCAN", "program": "dft", "energy_above_hull_meV_per_atom": 3, "magnetic_order": "none"}, "notes_on_the_results": {"notes": ["At Ga1, a coarser mesh of k-points changes the gradient by 22%.", "At Ga2, a coarser mesh of k-points changes the gradient by 5%.", "By Löwdin's projections, Ga2's p orbital along the axis of Vzz holds 0.75 electrons, and the two across it 0.76 each on average; Ga3's p orbital along the axis of Vzz holds 0.55 electrons, and the two across it 0.74 each on average; Ga4's p orbital along the axis of Vzz holds 0.77 electrons, and the two across it 0.57 each on average. These counts move charge from anions to cations, so they compare only between sites with like neighbours, and to about 0.03 electron. In our tests an imbalance of under 0.2 electron followed the gradient poorly.", "At La and Rh, a coarser mesh of k-points may change the gradient by up to a quarter, or by 0.04 × 10²¹ V/m² where it is small.", "Where the asymmetry is near 1, Vzz's sign and axis say little."]}, "run_times": {"this_property": ["r²SCAN single point with electric field gradients, 2 runs (30 atoms): 31 s (100 k-points) and 32 s (196 k-points) on 16 vCPUs (Intel Xeon).", "r²SCAN single point (30 atoms, 144 k-points): 52 s on 16 vCPUs (Intel Xeon).", "Together these used 31 vCPU-minutes."]}}